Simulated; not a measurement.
{"formula": "V2MoCr2", "space_group": "R-3m", "property": "electric field gradients and quadrupole couplings", "method": {"name": "r²SCAN", "program": "dft", "known_error": "In our tests on 74 crystals, none a known magnet or with a U, 83 quadrupole couplings lay typically 10% from the measured ones, but small ones can be far off, and in four salts with nearly degenerate d orbitals Fe's Mössbauer splittings were mostly 1.6 to 3 times too large."}, "notes": ["The gradients are for atoms at rest. Vzz is the tensor's principal value of largest size. A coupling is the size of eQVzz/h, for the isotope's tabulated quadrupole moment Q (Stone, IAEA, INDC(NDS)-0833, 2021).", "The gradients are those of the magnetic state, whose order, uneven filling of the orbitals or slight distortion can give a site a gradient or an asymmetry that the structure's symmetry forbids. Where it makes a site's atoms differ, the largest is given. An NQR line leaves out the hyperfine field of that order, which would split it.", "The remaining notes are on the crystal's structure and ground state.", "r²SCAN puts the magnetic metals Cr, Fe and Co too low in energy beside many of their compounds, so one that has been made can seem unstable, most of all where that element is among its competing phases."], "caution": "Some of these results are doubtful; see the notes after them.", "values": {"sites": {"V": {"Vzz_1e21_V_per_m2": -0.01}, "Mo": {"Vzz_1e21_V_per_m2": 2.28, "asymmetry": 0.0, "isotope": "95Mo", "quadrupole_coupling_size_MHz": 1.21, "highest_NQR_line_MHz": 0.364}, "Cr": {"Vzz_1e21_V_per_m2": 0.41, "asymmetry": 0.0, "isotope": "53Cr", "quadrupole_coupling_size_MHz": 1.5, "highest_NQR_line_MHz": 0.749}}}, "structure": {"cell": {"a": 4.197, "c": 12.72}, "sites": [["V", "6c", 0, 0, 0.2027], ["Mo", "3a", 0, 0, 0], ["Cr", "6c", 0, 0, 0.4031]], "relaxed_in": "r²SCAN", "starting_structure": "a calculated one from the Alexandria database"}, "ground_state": {"method": "r²SCAN", "program": "dft", "energy_above_hull_meV_per_atom": 103, "magnetic_order": "antiferromagnetic", "kind_of_order_is_decided_in_this_method": false}, "notes_on_the_results": {"notes": ["At V, a coarser mesh of k-points changes the gradient by 148%.", "By Löwdin's projections, V's d orbitals hold 3.94 electrons, and dxy + dx²−y² − (dxz + dyz)/2 − dz² is +0.01, with z along the axis of Vzz. These counts move charge from anions to cations, so they compare only between sites with like neighbours, and to about 0.03 electron. A positive imbalance makes Vzz more positive, but uneven p orbitals, which aren't counted, often outweigh it.", "At Mo and Cr, a coarser mesh of k-points may change the gradient by up to a quarter, or by 0.04 × 10²¹ V/m² where it is small.", "At V the asymmetry comes out as 0.00, with Vzz along c (along its bonds to Cr and Mo), and 51V's coupling and highest NQR line as 0.015 and 0.003 MHz. Only Vzz is given as a value, and it shows only that the gradient is near zero, since in a metal so small a one may be mostly the k-mesh's noise.", "The remaining notes are on the crystal's structure and ground state.", "The magnetic order is undecided, since the lowest states are too close to rank with confidence. DFT often gives a metal weak moments that the real one lacks, so this one's may not be real."]}, "run_times": {"this_property": ["r²SCAN single point with electric field gradients, 2 runs (10 atoms, spin-polarised): 25 s (1,350 k-points) and 51 s (3,200 k-points) on 16 vCPUs (AMD EPYC).", "r²SCAN single point (10 atoms, 800 k-points, spin-polarised): 24 s on 16 vCPUs (AMD EPYC).", "Together these used 27 vCPU-minutes."]}}